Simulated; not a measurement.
{"fragment": "O2", "formula": "O2", "covered_by": "(MeCp)*, 2 in the cell, or 1.2 a nm²", "abbreviations": {"MeCp": "methylcyclopentadienyl, C6H7"}, "face": "Ir(111)", "about": "Part of a network of reactions for the thermal atomic layer deposition of Ir on itself. The slab was cut from the crystal at rev-vdW-DF2's lattice (a = 3.859 Å), and is 11.1 Å thick, with its lowest 67% of atoms held. In rev-vdW-DF2's tests of this slab with Cl, CO and an adatom, a finer k-mesh than the energies' moved an energy of adsorption by up to 0.02 eV (1.0%), a wider cell (where the site was the same) by 0.05 eV (2.3%), and more held layers by 0.06 eV (2.9%), where the percentages are of those energies' mean size.", "method": "Plane-wave PAW DFT in our DFT code. rev-vdW-DF2 made the structures and vibrations, from starts that learned potentials proposed, and r²SCAN+rVV10, optB88-vdW and RPBE are single points on those structures. optB88-vdW is close kin to rev-vdW-DF2, so their agreement shows little. RPBE has no dispersion, so it binds large fragments too weakly, to the slab and to each other. A star marks what is adsorbed. Energies are electronic, with no zero-point energy unless they say so. PET-MAD ran with D3 dispersion. The slab is Ir150, with its lowest 100 atoms held, in a cell of 1.61 nm² by 27.5 Å, with a dipole correction. Its k-mesh is 2×2 shifted for structures and 3×3 shifted for energies, which are extrapolated from a Gaussian smearing of 0.2 eV. Each energy had a search for lower electronic states. rev-vdW-DF2's also tested for a magnet, and the other methods have spin only where it found one. In a bond or a structure the slab's atoms are marked (s) and the layer's (l), and z is from the slab's highest atom under the layer alone. Atoms count as bonded within 1.22 times the sum of their covalent radii plus 0.1 Å, and hollows of different stacking aren't told apart. Wavenumbers are with the slab held still, so by the reduced mass the stretch of a bond to one of its atoms is too low, by up to about half where that atom is much the lighter. The layer is held still too, so the stretch of a heavy atom's bond to one of its light atoms can be several times too low. The layer's copies are spectators, and whatever the equation names is added to them. Every structure has that same count, which stay whole on the slab but are arranged anew, and its energy is taken against the layer alone, as its own search arranged it, which needn't be the lowest way. What is added can squeeze the spectators into the rest of a small cell, which can cost more than on a wide face at this coverage. Only a metal atom that is added, bare or in a complex, may bond to spectators, and not if one of its ligands is their like. Any other bond to one counts as another species, and so as another step. Whether such a layer would form, or last at a process's temperature, isn't tested here.", "the_layer_alone_in_rev-vdW-DF2": {"copies_by_their_bonds": {"C to 1 Ir (×5)": 2}}, "known_errors": ["Against 9 binding energies of H, O and small molecules on Ru, Rh and Ir, derived from measurements, the mean absolute error was 0.33 eV (29% of the mean size) in rev-vdW-DF2, 0.49 (43%) in r²SCAN+rVV10, 0.33 (29%) in optB88-vdW and 0.29 (25%) in RPBE. In rev-vdW-DF2, all of them were too strong. RPBE's error is mostly that of NH₃ and two alkanes, which it binds too weakly or not at all. In rev-vdW-DF2, 7 differences between them of over 0.2 eV (0.61 on average) were 25% off, and 100% had the right sign. So rev-vdW-DF2 missed our pass mark (0.2 eV and 25%, with differences under 50% off and 85% right in sign). Trends between faces are barely tested. No measured case had a halogen, a precursor or a large ligand, or was on Mo or a compound.", "That check is of clean faces. Among spectators only two values were checked, water's binding among O on Ru and CO's barrier to burning among O on Rh (with 0.44 of a layer, against the measured 0.5), and the mean absolute error was 0.18 eV (20% of the mean size) in rev-vdW-DF2, 0.33 (37%) in r²SCAN+rVV10, 0.18 (21%) in optB88-vdW and 0.27 (30%) in RPBE. These are too few for a pass.", "A lower arrangement may exist. A fragment that is no step's reactant has seldom had such a start.", "Of 161 random states and tops on covered faces, a search twice as long from another seed found one lower by over 0.1 eV for 29 (18%), by 1.12 eV at most, and only a higher one for 25. It found one for 1 of the 2 that had none.", "In 14 random cases with no spin in the narrower cells, VASP's r²SCAN+rVV10 gave the saddles' heights over their two ends within 0.008 eV of this program's on average (1.0% of their mean size), and 0.04 eV at worst."], "search": "The learned potential PET-MAD relaxed 56 starts, and then 32 changes to the lowest. The starts brought the free molecule down onto the layer or into a hole in it, or took its poses from the clean face, so a lower form may lie behind a barrier. Some were set aside, as it bonded to a spectator (2 starts). Another learned potential relaxed the lowest again. DFT relaxed 4 of the proposed structures.", "reaction": "O2(g) → O2*", "its_energy_eV": {"covered": {"rev-vdW-DF2": -1.73, "r²SCAN+rVV10": -1.69, "optB88-vdW": -1.76, "RPBE": -0.93, "range": "0.83 eV, 54% of their mean size (0.07 eV without RPBE)", "signs": "agree"}, "clean": {"rev-vdW-DF2": -1.59, "r²SCAN+rVV10": -1.55, "optB88-vdW": -1.61, "RPBE": -0.87}}, "rise_from_the_clean_face_eV": {"rev-vdW-DF2": -0.14, "r²SCAN+rVV10": -0.15, "optB88-vdW": -0.16, "RPBE": -0.06, "range": "0.10 eV, 78% of their mean size (0.02 eV without RPBE)", "signs": "agree"}, "in_rev-vdW-DF2": {"bonded": "O to 1 Ir (×2)", "bonded_on_the_clean_face": "O to 1 Ir (×2)", "bonds_to_the_slab_Å": {"O1–Ir(s)": [1.99], "O2–Ir(s)": [1.98]}, "own_bonds_Å": {"O1–O2": 1.43}, "bader_charge_e": -0.77, "bader_charges_e": {"O1": -0.39, "O2": -0.38}, "work_function_eV": {"the_layer_alone": 4.43, "with_it": 4.59}, "wavenumbers_cm-1": "142 217 258 434 568 660", "to_the_nearest_spectators_Å": ["O1–H(l) 2.44", "O2–H(l) 2.45"], "structure_Å": "O1 0.00 0.00 1.78; O2 -0.72 1.24 1.80; Ir(s) 0.33 -0.50 -0.11; Ir(s) -1.04 1.79 -0.08; H(l) 0.57 -2.28 2.45; H(l) 1.03 2.86 2.36"}, "notes": ["Some of the clean face's values are from a cell of another width."], "run_times": ["a search for a fragment's layers with the learned potential PET-MAD (241 atoms): 2,875 s on 16 vCPUs (AMD EPYC).", "anneals by molecular dynamics, and relaxations with a learned potential, and not DFT (176 atoms): 143 s on one shared H100.", "relaxations with a learned potential, and not DFT, 2 runs (176 to 178 atoms): 1 s each on one shared H100.", "rev-vdW-DF2 relaxation of a slab in our DFT code, 9 runs (176 to 178 atoms): 231 to 808 s each on 16 vCPUs (AMD EPYC, Intel Xeon).", "a run of our DFT code that needed more memory, 3 runs (176 to 178 atoms): 239 to 361 s each on 16 vCPUs (AMD EPYC, Intel Xeon).", "rev-vdW-DF2 single point on a slab in our DFT code, with a search for lower electronic states, 3 runs (176 to 178 atoms): 678 to 2,517 s each on 32 vCPUs (AMD EPYC, Intel Xeon).", "a search for a fragment's poses with the learned potential PET-MAD (152 atoms): 382 s on 16 vCPUs (Intel Xeon).", "a search for a fragment's poses among spectators with the learned potential PET-MAD (178 atoms): 441 s on 16 vCPUs (AMD EPYC).", "r²SCAN+rVV10 single point on a slab in our DFT code, with a search for lower electronic states, 2 runs (176 to 178 atoms): 630 to 1,628 s each on 16 vCPUs (AMD EPYC, Intel Xeon).", "optB88-vdW single point on a slab in our DFT code, with a search for lower electronic states, 2 runs (176 to 178 atoms): 227 to 334 s each on 16 vCPUs (AMD EPYC, Intel Xeon).", "RPBE single point on a slab in our DFT code, with a search for lower electronic states, 2 runs (176 to 178 atoms): 196 to 197 s each on 16 vCPUs (AMD EPYC).", "rev-vdW-DF2 single point on a slab in our DFT code, with a search for lower electronic states (176 atoms): 246 s on 16 vCPUs (AMD EPYC).", "rev-vdW-DF2 force constants of an adsorbate by finite differences in our DFT code (178 atoms): 762 s on 16 vCPUs (AMD EPYC)."]}